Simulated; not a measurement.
{"formula": "Ni5Pt2", "space_group": "C2/m", "property": "surface energy and work function", "of": {"face": "(1 0 0)", "terminations": ["Ni, with Ni at 0.57 Å and Ni at 1.09 Å beneath it as cut", "Ni, with Ni at 0.51 Å and Pt at 1.11 Å beneath it as cut"]}, "method": {"name": "r²SCAN on a slab", "program": "dft", "known_error": "In our r²SCAN tests on four faces of Fe and Ni, work functions were 0.25 to 1.0 eV too low, and Fe's mean surface energy matched measurement; other magnets' are untested."}, "notes": ["The slab was started in the crystal's magnetic order, and no other was tried at the face.", "The surface stress is rough: in our test on one face of a metal, it went from 0.8 to 1.9 N/m with the mesh and the thickness.", "The moments are sizes, for each element's outermost atoms, however deep those lie. Each is within a sphere whose radius is about 0.4 of its atom's shortest bond, so a change in that bond at the face changes the value by that alone.", "The cut breaks 42.5 Ni–Ni (2.44 to 2.64 Å) and 23.6 Ni–Pt (2.54 to 2.62 Å) bonds per nm², for the two new faces together.", "The slab's two sides differ, so its energy and stress are their means, and any pair of numbers is in the order of the terminations.", "The slab is bare and stoichiometric. A learned potential (PET-OMat) chose its cut and starting positions, from which r²SCAN relaxed it, with its middle held. A reconstruction may have been missed, and no other thickness was tried.", "The values leave out spin–orbit coupling.", "The remaining notes are on the crystal's structure and ground state.", "r²SCAN can give a metal moments that are too large, or that the real one lacks, and can choose the wrong order."], "values": {"mean_surface_energy_J_per_m2": 2.43, "work_function_eV": [4.42, 4.62], "mean_tensile_surface_stress_averaged_over_directions_N_per_m": 1.5, "outer_atoms_move_out_from_slab_middle_A": [{"Ni": -0.09}, {"Ni": -0.17}], "moment_within_spheres_of_topmost_atoms_μB": [{"Ni": 1.05, "Pt": 0.35}, {"Ni": 0.99, "Pt": 0.36}], "their_moment_within_spheres_in_the_crystal_μB": [{"Ni": 0.82, "Pt": 0.36}, {"Ni": 0.89, "Pt": 0.36}]}, "structure": {"cell": {"a": 8.062, "b": 3.677, "c": 5.762, "beta": 98.7}, "sites": [["Ni", "2a", 0, 0, 0], ["Ni", "4i", 0.1366, 0, 0.4285], ["Ni", "4i", 0.4279, 0, 0.298], ["Pt", "4i", 0.2893, 0, 0.8452]], "relaxed_in": "r²SCAN", "starting_structure": "a calculated one from the Alexandria database", "slab": {"atoms": 21, "thickness_A": 12.0, "surface_cell": {"a": 3.68, "b": 5.76, "gamma": 90.0}}}, "ground_state": {"method": "r²SCAN", "program": "dft", "energy_above_hull_meV_per_atom": 17, "magnetic_order": "ferromagnetic"}, "notes_on_the_results": {"notes": ["Another cut of this face gives 2.41 J/m²."]}, "run_times": {"this_property": ["The learned potential PET-OMat, first guess at the structure, which DFT may not use (7 atoms): 8 s on 4 vCPUs (Intel Xeon).", "The learned potential PET-OMat, screening and relaxations of candidate slabs, 4 runs (at most 96 atoms): from 24 s (1 face) to 2.0 min (17 faces) on 16 vCPUs, summing to 3.5 min.", "r²SCAN relaxation in a fixed cell, 5 runs (spin-polarised, cell with vacuum): from 42 s (14 atoms, 100 k-points, 5 steps) to 3.6 min (42 atoms, 36 k-points, 4 steps) on 16 vCPUs (AMD EPYC), summing to 11 min.", "r²SCAN single point, 10 runs (spin-polarised): from 53 s (14 atoms, 225 k-points, cell with vacuum) to 5.2 min (42 atoms, 64 k-points, cell with vacuum) on 16 vCPUs (AMD EPYC), summing to 22 min.", "Together these used 9.7 vCPU-hours.", "These runs were for 5 cuts of its faces together."]}}